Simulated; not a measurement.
{"formula": "MnB2", "space_group": "P6/mmm", "property": "optical response and colour of a metal", "method": {"name": "r²SCAN", "program": "dft", "known_error": "In our tests on 21 metals, its reflectance near 633 nm missed the measured one by 4 percentage points in the median, but by 19 to 28 in copper, TiN and AuAl₂, and in an earlier test by 38 in VN."}, "notes": ["The spectrum is that of independent particles, without local fields or spin–orbit coupling. The free electrons' damping isn't calculated, but taken as 0.1 eV. The transitions between bands are smeared by 0.1 eV, and their lifetimes, which would smooth peaks and dips, are left out.", "A reflectance is a flat surface's at normal incidence, and the colour is that of its mirror reflection in daylight. They and ε are means over polarisations. The film is free-standing and has that mean ε, and the sunlight is AM1.5G. The sphere is far smaller than the wavelength, and a value for a range is a mean over photon energy.", "These are the figures of the magnetic order that is given, and can change much with that order. The plasma energy and colour can be far off if the moments are false.", "The lowest plasmon is taken as the first energy at which ε₁ rises through zero with an ε₂ under 2, or under 5 if that zero is sharp.", "The remaining notes are on the crystal's structure and ground state.", "r²SCAN can give a metal moments that are too large, or that the real one lacks, and can choose the wrong order."], "structure": {"cell": {"a": 3.005, "c": 3.021}, "sites": [["Mn", "1a", 0, 0, 0], ["B", "2d", "1/3", "2/3", 0.5]], "relaxed_in": "r²SCAN", "starting_structure": "a measured one from the Crystallography Open Database"}, "values": {"unscreened_plasma_energy_of_free_electrons_eV": 2.7, "polarisation_of_plasmon_and_onset": "none, as they are those of the mean ε", "lowest_plasmon_eV": null, "interband_onset_eV": null, "reflectance_percent": {"450 nm": 46, "550 nm": 47, "633 nm": 51, "650 nm": 52}, "permittivity_at_633_nm": {"ε1": 0.18, "ε2": 17}, "interband_ε2": {"0.5 eV": 64, "0.75 eV": 48, "1 eV": 36, "1.25 eV": 29, "1.5 eV": 24, "2 eV": 16, "3 eV": 14, "5 eV": 8.3}, "colour_CIELAB": {"L*": 74, "a*": 3, "b*": 2, "C*": 4}, "sunlight_absorbed_by_an_opaque_piece_percent": 46, "daylight_through_a_10_nm_film_percent": 30, "width_of_hyperbolic_range_eV": 0.0, "absorption_of_a_small_sphere_in_water_um2_per_um3": {"400 to 700 nm": 17, "700 to 1350 nm": 5.4}, "mean_interband_ε2_from_800_to_2500_nm": 39}, "ground_state": {"method": "r²SCAN", "program": "dft", "energy_above_hull_meV_per_atom": 3, "magnetic_order": "antiferromagnetic"}, "notes_on_the_results": {"notes": ["The mean ε₁ first rises through zero at 0.38 eV, but with an ε₂ of 84 that is too damped to count as a plasmon. The mean ε has no plasmon up to 24 eV.", "Up to 8 eV, the mean ε₂ of the transitions between bands has a local peak of 8.6 at 5.2 eV. It is already over 1 at 0.3 eV, the lowest energy that is looked at, so no onset is given.", "At 633 nm, by axis, ε is −1.5 + 16i across c and 3.6 + 18i along c. Depending on the polarisation, it reflects 52% across c and 49% along c, a contrast of 3 points.", "Between 0.5 and 5 eV, a small sphere of it in water absorbs with its most prominent peak at 4.24 eV, where its cross-section for each volume is 40 μm² per μm³ and ε is 1.5 + 6.6i for the polarisation that absorbs most. The sphere's plasmon needs ε₁ near −3.5 and a small ε₂.", "From 3.08 eV to 3.95 eV, ε₁ is negative for one polarisation and positive for another, and that is the widest of several such stretches. But to count as hyperbolic it has to be larger in size than ε₂ in both, and no such range is 0.05 eV wide. Within that stretch it comes nearest at 3.45 eV, where ε is 3.6 + 8.3i across c and −5.5 + 13i along c."]}, "run_times": {"this_property": ["r²SCAN single point with independent-particle optics (6 atoms, 2,048 k-points, 29 empty bands, spin-polarised): 37 min on 4 vCPUs (AMD EPYC)."]}}